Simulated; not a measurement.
{"title": "an adsorbed RhBr taking Br from the terrace, and leaving as RhBr₂, on Rh(111) with 1 Br on the cell's terrace", "sort": "a metal adatom's uptake of a ligand, and its desorption", "process": "chemical etching, by neutral molecules or atoms in a vacuum, with no ions, light or solvent", "equation": "*RhBr + *Br → RhBr₂(g)", "notation": "A star marks an atom or group that is bound to the metal, and (g) one molecule in the gas. The adatom is written with every ligand that touches it, whether or not that also touches the terrace.", "surface": "Rh(111), with one Rh adatom as *RhBr, and 1 further Br on the terrace in each cell (1.0 per nm²). A learned potential relaxed 240 arrangements, and DFT 3 of the lowest that have just those ligands on the adatom, a further Br near it and a whole terrace. The lowest that kept those ligands and the terrace in DFT is used, and another form may be lower.", "series": [{"series": "A metal's adatom takes a ligand from the terrace and desorbs (the element that it takes: Br; the atoms of that element that it already has: 1; its other ligands, which are O atoms: 0; the atoms of that element on the cell's terrace: 1)", "what_changes": "the metal and its face", "here": "Rh on Rh(111)"}, {"series": "A metal's adatom takes a ligand from the terrace and desorbs (the metal and its face: Rh on Rh(111); the atoms of that element that it already has: 1; its other ligands, which are O atoms: 0; the atoms of that element on the cell's terrace: 1)", "what_changes": "the element that it takes", "here": "Br"}, {"series": "A metal's adatom takes a ligand from the terrace and desorbs (the metal and its face: Rh on Rh(111); the element that it takes: Br; its other ligands, which are O atoms: 0; the atoms of that element on the cell's terrace: 1)", "what_changes": "the atoms of that element that it already has", "here": 1}, {"series": "A metal's adatom takes a ligand from the terrace and desorbs (the metal and its face: Rh on Rh(111); the element that it takes: Br; the atoms of that element that it already has: 1; its other ligands, which are O atoms: 0)", "what_changes": "the atoms of that element on the cell's terrace", "here": 1}], "method": {"slab": "The slab was cut from the bulk crystal, with 4 atomic layers. The lowest 2 are held at the bulk's places. For this record DFT relaxed all but the 32 held atoms of the slab's 67 (Rh₆₅Br₂), in a periodic cell of 10.71 by 10.71 Å at 120° (0.99 nm²) that is 22.5 Å high.", "dft": "Plane-wave PAW DFT, with a cutoff of 510 eV (around which the plane waves fade out), a 3×3 mesh of k-points centred on Γ, Gaussian smearing of 0.2 eV and a dipole correction. Each gas is one molecule in a box, at the same cutoff. Structures were converged on r²SCAN+rVV10's own forces, to 0.03 eV/Å unless a doubt says otherwise, by our optimiser, in which a learned potential only chooses the next point. Each energy is then a single point with a search for lower electronic states, magnetic ones included. That search keeps the metal's magnetic order.", "search": "Paths were searched with the potential PET-MAD (PET-MAD-S 1.6, learned from r²SCAN without spin), with D3(BJ) added. From 2 choices of reacting atoms it relaxed 95 poses with the bonds half made, tried to climb from 1 of them to saddles, and drove the bonds from 10 other starts, and found 10 paths, repeats included. The choices were of these sorts: with Br pulled along the terrace; with Br pulled off the terrace. 4 of the lowest paths were then tried in DFT. The record gives the lowest, preferring those without side reactions. Each saddle has a negative curvature in DFT, and was followed down on both sides. A lower path, or another reaction altogether, may exist. Beside those counts, a second search from 21 new starts, with another learned potential, offered DFT two further paths. The path that is given came from it. Lastly, a learned potential tried 253 hops, turns and uptakes, in search of a lower route, with any minima that the terrace's symmetry or an exchange of like atoms relates taken as one. That gave none that DFT confirmed as clearly lower.", "zero_point_terms": "They are harmonic, from the vibrations of 9 atoms at and around the reacting bonds, with all the others held.", "warnings": "The optimiser's points go through the program's interface for dynamics, which can warn of a trajectory's energy whenever the search jumps to an unrelated structure. A real change of electronic state at a given structure shows against its single point, and is then listed as a doubt."}, "known_errors": ["This sort of step hasn't been checked against measurements. In a related check of 14 measured bonds of H, O, Cl and I atoms to metals, r²SCAN+rVV10 overbound by a mean 12% (28% in the four with a halogen), where RPBE erred by 5%.", "In 25 such steps whose site and path were searched again, from other seeds and harder, the barrier moved by a mean 0.09 eV (16%). It fell by 0.1 to 0.2 eV in four, and rose by 0.1 to 0.5 eV in six. ", "Energies are electronic ones, extrapolated to no smearing, with no zero-point, thermal or entropy terms and no spin–orbit coupling. They hold for this slab and coverage, and the slab's size wasn't varied for this case.", "The adatom stands for one that a step edge, an ion or earlier etching has supplied, and the cost of making it isn't included. Real metals often etch through a thicker reacted layer, or as dimers and trimers, which weren't calculated."], "doubts": ["The leaving molecule has an open shell, for which semilocal DFT without spin–orbit coupling is less sure. That bears only on the energies to the gas.", "Some of these results are doubtful; see the notes after them."], "reacting_bonds": {"mechanism_searched": "The adatom binds one more Br, which may also stay bound to the terrace. The path ends at the adsorbed RhBr₂, if that has a minimum, and the desorption is then given only as an energy.", "bonds_to_form": ["Rh65–Br67"], "bonds_free_to_break_or_stay": ["Rh55–Br67", "Rh50–Br67"]}, "outcome": "One saddle was found on the path. The step's largest rise is from the path's end to the products apart. The barrier's saddle is that of the approach across the terrace, with the new bond's atoms still 3.8 Å apart. At the path's end the new ligand is on 3 terrace atoms.", "values": [{"quantity": "barrier", "definition": "The energy of the saddle less that of the surface before the step.", "eV": {"r²SCAN+rVV10": 0.12, "rev-vdW-DF2": 0.16, "RPBE": 0.18}, "agreement": "The slab's 2 methods with dispersion span 0.04 eV, or 33% of r²SCAN+rVV10's value.", "zero_point_term_to_add_eV": {"r²SCAN+rVV10": -0.01}}, {"quantity": "reverse barrier", "definition": "The energy of the saddle less that of the path's end.", "eV": {"r²SCAN+rVV10": 0.34, "rev-vdW-DF2": 0.38, "RPBE": 0.41}, "agreement": "The slab's 2 methods with dispersion span 0.04 eV, or 12% of r²SCAN+rVV10's value.", "zero_point_term_to_add_eV": {"r²SCAN+rVV10": -0.01}}, {"quantity": "largest rise", "definition": "Each method's own largest rise from one state to a later one, between the reactants and the products, among the states that it calculated. In r²SCAN+rVV10 it's from the path's end to the products apart.", "eV": {"r²SCAN+rVV10": 5.01, "rev-vdW-DF2": 4.82, "RPBE": 3.11}, "agreement": "The slab's 2 methods with dispersion span 0.19 eV, or 4% of r²SCAN+rVV10's value.", "zero_point_term_to_add_eV": {"r²SCAN+rVV10": -0.03}}, {"quantity": "reaction energy", "definition": "The energy of the products apart less that of the surface before the step. It's negative where the step releases energy. The surface after was relaxed from this path's end, and may not be in its lowest form.", "eV": {"r²SCAN+rVV10": 4.8, "rev-vdW-DF2": 4.6, "RPBE": 2.88}, "agreement": "The slab's 2 methods with dispersion agree on the sign, and span 0.20 eV, or 4% of r²SCAN+rVV10's value. RPBE, without dispersion, has the same sign as r²SCAN+rVV10.", "zero_point_term_to_add_eV": {"r²SCAN+rVV10": -0.03}}, {"quantity": "reaction energy before anything leaves", "definition": "The energy of the path's end less that of the surface before the step. The path's end may not be the adsorbed product's lowest form.", "eV": {"r²SCAN+rVV10": -0.21, "rev-vdW-DF2": -0.23, "RPBE": -0.23}, "zero_point_term_to_add_eV": {"r²SCAN+rVV10": 0.0}}, {"quantity": "desorption energy of what leaves", "definition": "The energy of the products apart less that of the path's end. It includes the surface's relaxation afterwards, and no barrier to it was searched for. The path's end may not be the adsorbed product's lowest form.", "eV": {"r²SCAN+rVV10": 5.01, "rev-vdW-DF2": 4.82, "RPBE": 3.11}, "agreement": "The slab's 2 methods with dispersion agree on the sign, and span 0.19 eV, or 4% of r²SCAN+rVV10's value. RPBE, without dispersion, has the same sign as r²SCAN+rVV10.", "zero_point_term_to_add_eV": {"r²SCAN+rVV10": -0.03}}], "rate_constants": {"about": "log₁₀ of rates in s⁻¹ over one saddle at one site, by harmonic transition-state theory. Each takes its method's energies, and r²SCAN+rVV10's quantum vibrations of the atoms that the zero-point terms cover, with those under 50 cm⁻¹ raised to that. The spread is that of the methods with dispersion. It isn't the whole error, since tunnelling, other paths, anharmonic motion and the other atoms' entropy are left out. None is given where a barrier is too low for the theory, or from a molecule that the method binds by under 3kT. They haven't been checked against measurements, and aren't rates of growth or etching.", "tables": [{"of": "From the surface before the step over the saddle. The products lie above this saddle, so the whole step can be far slower.", "rates": [{"celsius": 25, "log10_per_second": {"r²SCAN+rVV10": 10.4, "rev-vdW-DF2": 9.8, "RPBE": 9.3}, "spread_in_decades": 0.6}, {"celsius": 250, "log10_per_second": {"r²SCAN+rVV10": 11.2, "rev-vdW-DF2": 10.9, "RPBE": 10.7}, "spread_in_decades": 0.3}, {"celsius": 600, "log10_per_second": {"r²SCAN+rVV10": 11.7, "rev-vdW-DF2": 11.5, "RPBE": 11.4}, "spread_in_decades": 0.2}]}, {"of": "Backwards from the path's end over the saddle.", "rates": [{"celsius": 25, "log10_per_second": {"r²SCAN+rVV10": 6.8, "rev-vdW-DF2": 6.0, "RPBE": 5.5}, "spread_in_decades": 0.8}, {"celsius": 250, "log10_per_second": {"r²SCAN+rVV10": 9.3, "rev-vdW-DF2": 8.8, "RPBE": 8.5}, "spread_in_decades": 0.5}, {"celsius": 600, "log10_per_second": {"r²SCAN+rVV10": 10.6, "rev-vdW-DF2": 10.3, "RPBE": 10.1}, "spread_in_decades": 0.3}]}]}, "notes": ["A separate search found no form of the adsorbed product that lies more than 0.05 eV below the path's end in r²SCAN+rVV10.", "In rev-vdW-DF2 the atoms' moments differ much from r²SCAN+rVV10's in the surface before the step, the saddle, the path's end and the surface after the step.", "In RPBE the atoms' moments differ much from r²SCAN+rVV10's in the surface before the step, the saddle, the path's end and the surface after the step."], "states": {"about": "All of these are r²SCAN+rVV10's, unless a key names another method. An atom's number is its place in the cell, and a bonded neighbour is any atom within about 1.3 times the sum of the covalent radii, which at a saddle can be a mere contact. Energies count from the surface before the step, with any arriving gas far away. An imaginary wavenumber is from DFT's curvature along a direction that the optimiser's model gave, so its size is a lower limit. Atoms' moments are Hirshfeld's. Where a molecule has no bound empty level, its LUMO is a state of its box. A d band's centre is taken from 10 eV below the Fermi level to 5 eV above. The dipole is the whole cell's, and is positive where its positive end is on top.", "in_order": [{"state": "the surface before the step", "is": "a minimum", "energy_eV": 0.0, "lengths_Å": {"Rh65–Br67": 4.33, "Rh55–Br67": 2.56, "Rh50–Br67": 2.54}, "bonded_neighbours_Å": {"Rh50": "Br67 2.54, 9 Rh at 2.61 to 2.76", "Rh55": "Br67 2.56, 9 Rh at 2.63 to 2.76", "Rh65": "Rh53 2.42, Rh52 2.44, Rh56 2.60, Br66 2.48", "Br67": "Rh50 2.54, Rh51 2.56, Rh55 2.56"}, "bader_charges_e": {"Rh50": 0.04, "Rh55": 0.04, "Rh65": 0.15, "Br67": -0.29}, "moments_muB": {"cell": 1.23, "Rh50": -0.24, "Rh55": -0.22, "Rh65": -0.45, "Br67": -0.01}, "work_function_eV": 4.98, "d_band_centres_from_the_fermi_level_eV": {"Rh50": -2.11, "Rh55": -2.11, "Rh65": -1.56}, "cell's_moment_by_method_muB": {"r²SCAN+rVV10": 1.2, "rev-vdW-DF2": 0.0, "RPBE": 0.0}, "dipole_e_Å": 0.14}, {"state": "the path's start", "is": "a minimum", "energy_eV": 0.0, "lengths_Å": {"Rh65–Br67": 4.33, "Rh55–Br67": 2.56, "Rh50–Br67": 2.54}}, {"state": "the saddle", "is": "a saddle", "energy_eV": 0.12, "lengths_Å": {"Rh65–Br67": 3.78, "Rh55–Br67": 2.57, "Rh50–Br67": 2.55}, "angles_deg": {"Rh55–Br67–Rh65": 84, "Rh50–Br67–Rh65": 123}, "imaginary_wavenumber_per_cm": 37, "bonded_neighbours_Å": {"Rh50": "Br67 2.55, 9 Rh at 2.61 to 2.75", "Rh55": "Br67 2.57, 9 Rh at 2.63 to 2.76", "Rh65": "Rh52 2.44, Rh56 2.46, Rh53 2.72, Br66 2.51", "Br67": "Rh50 2.55, Rh51 2.56, Rh55 2.57"}, "bader_charges_e": {"Rh50": 0.04, "Rh55": 0.04, "Rh65": 0.16, "Br67": -0.31}, "moments_muB": {"cell": 0.32, "Rh50": -0.22, "Rh55": -0.26, "Rh65": -1.02, "Br67": -0.02}, "work_function_eV": 4.8, "dipole_e_Å": 0.23, "other_bonds_since_the_reactants": "Rh53–Br66 formed"}, {"state": "the path's end", "is": "a minimum", "energy_eV": -0.21, "lengths_Å": {"Rh65–Br67": 2.5, "Rh55–Br67": 2.59, "Rh50–Br67": 2.91}, "bonded_neighbours_Å": {"Rh50": "9 Rh at 2.63 to 2.74, Br67 2.91", "Rh55": "Br67 2.59, 9 Rh at 2.64 to 2.77", "Rh65": "Br66 2.42, Br67 2.50, Rh56 2.49, Rh52 2.58, Rh51 2.70", "Br67": "Rh65 2.50, Rh55 2.59, Rh51 2.62, Rh50 2.91"}, "bader_charges_e": {"Rh50": -0.01, "Rh55": 0.03, "Rh65": 0.19, "Br67": -0.3}, "moments_muB": {"cell": 1.76, "Rh50": -0.37, "Rh55": -0.25, "Rh65": -0.01, "Br67": -0.02}, "work_function_eV": 4.93, "dipole_e_Å": 0.17, "other_bonds_since_the_reactants": "Rh51–Rh65 and Rh53–Br66 formed, and Rh49–Br66 and Rh53–Rh65 parted"}, {"state": "the surface after the step", "is": "a minimum", "bonded_neighbours_Å": {"Rh50": "9 Rh at 2.66 to 2.68", "Rh55": "9 Rh at 2.66 to 2.68"}, "bader_charges_e": {"Rh50": -0.05, "Rh55": -0.05}, "moments_muB": {"cell": 0.5, "Rh50": -0.46, "Rh55": -0.46}, "work_function_eV": 5.22, "cell's_moment_by_method_muB": {"r²SCAN+rVV10": 0.5, "rev-vdW-DF2": 0.0, "RPBE": 0.0}, "dipole_e_Å": 0.01}, {"state": "the leaving gas", "is": "a molecule of RhBr₂", "lengths_Å": {"Rh65–Br67": 2.34}, "bonded_neighbours_Å": {"Rh65": "Br67 2.34, Br66 2.34", "Br67": "Rh65 2.34"}, "bader_charges_e": {"Rh65": 0.74, "Br67": -0.37}, "moments_muB": {"molecule": 3.0, "Rh65": 2.28, "Br66": 0.36, "Br67": 0.36}, "homo_lumo_gap_eV": {"r²SCAN+rVV10": 0.92}}]}, "structures": {"about": "Positions in Å of the reacting groups and the atoms that hold them, with the vacuum along +z. The minima and saddles are r²SCAN+rVV10's. The slab is periodic in its plane, so two bonded atoms may be printed a cell apart.", "the path's start": "Rh49 -0.02 6.18 12.58; Rh50 4.00 -0.81 12.52; Rh51 2.64 1.56 12.53; Rh52 1.28 3.82 12.50; Rh53 2.70 6.27 12.49; Rh55 5.39 1.57 12.53; Rh56 4.05 3.87 12.55; Rh65 2.46 4.79 14.40; Br66 0.38 5.97 15.07; Br67 4.02 0.75 14.53", "the saddle": "Rh49 -0.01 6.19 12.56; Rh50 4.00 -0.81 12.52; Rh51 2.64 1.58 12.57; Rh52 1.25 3.82 12.47; Rh53 2.71 6.19 12.55; Rh55 5.40 1.56 12.53; Rh56 4.08 3.87 12.51; Rh65 2.61 4.25 14.45; Br66 1.09 6.20 14.86; Br67 4.03 0.75 14.54", "the path's end": "Rh49 -0.01 6.17 12.50; Rh50 4.00 -0.81 12.52; Rh51 2.62 1.56 12.52; Rh52 1.31 3.84 12.51; Rh53 2.68 6.20 12.57; Rh55 5.39 1.54 12.53; Rh56 4.05 3.88 12.50; Rh65 2.79 3.31 14.57; Br66 2.39 5.66 15.00; Br67 4.01 1.14 14.69"}, "notes_on_the_results": {"doubts": ["In r²SCAN+rVV10 this slab is slightly lower with weak magnetic moments, which are probably an artefact of the functional.", "At the saddle none of the step's own bonds is clearly forming or breaking: each is either well beyond a bond's length or little changed by the unstable mode, in which Br66 moves most. So it's either a very loose saddle or that of another motion on the way, such as a group's turning. Values that rest on it are this path's, and a better path may lie lower."]}, "run_times": ["search for an adatom's site with the learned potential PET-MAD and D3(BJ), 2 runs (67 atoms): 378 to 390 s each on 16 vCPUs (AMD EPYC, Intel Xeon).", "r²SCAN+rVV10 relaxation, with the learned potential PET-MAD choosing the steps, 11 runs (64 to 67 atoms): 95 to 1,560 s each on 16 vCPUs (AMD EPYC, Intel Xeon, Intel Xeon Platinum 8259CL, Intel Xeon Platinum 8488C).", "r²SCAN+rVV10 single point, with a search for lower electronic states, 14 runs (64 to 67 atoms): 354 to 2,571 s each on 16 vCPUs (AMD EPYC, AMD EPYC 9755, Intel Xeon, Intel Xeon 6975P-C, Intel Xeon Platinum 8259CL).", "r²SCAN+rVV10 relaxations of a molecule in the DFT code, from several shapes and spins (3 atoms): 1,728 s on 8 vCPUs (Intel Xeon).", "search for the step's paths with the learned potential PET-MAD and D3(BJ) (67 atoms): 318 s on 16 vCPUs (AMD EPYC).", "starts for a second search with the learned potential PET-MAD and D3(BJ) (67 atoms): 306 s on 8 vCPUs (AMD EPYC).", "searches for saddles and their ends with a learned potential, and not DFT, 6 runs (67 atoms): 14 to 131 s each on one shared H100.", "single points on a second search's paths with the learned potential PET-MAD and D3(BJ) (67 atoms): 34 s on 4 vCPUs (Intel Xeon).", "r²SCAN+rVV10 search for saddles and their ends in the DFT code, with the learned potential PET-MAD choosing the steps (67 atoms): 6,772 s on 16 vCPUs (AMD EPYC).", "r²SCAN+rVV10 relaxation of a molecule in the DFT code, with the learned potential PET-MAD choosing the steps, 2 runs (3 atoms): 118 to 120 s each on 8 vCPUs (AMD EPYC 9755).", "r²SCAN+rVV10 single point of a molecule in the DFT code, with a search for lower electronic states, 2 runs (3 atoms): 117 to 176 s each on 8 vCPUs (AMD EPYC 9755).", "rev-vdW-DF2 single point of a molecule in the DFT code, with a search for lower electronic states (3 atoms): 64 s on 8 vCPUs (Intel Xeon).", "RPBE single point of a molecule in the DFT code, with a search for lower electronic states (3 atoms): 36 s on 8 vCPUs (Intel Xeon).", "rev-vdW-DF2 single point, with a search for lower electronic states, 2 runs (67 atoms): 238 to 266 s each on 16 vCPUs (AMD EPYC, Intel Xeon).", "RPBE single point, with a search for lower electronic states, 2 runs (67 atoms): 285 to 357 s each on 16 vCPUs (Intel Xeon).", "rev-vdW-DF2 single points on 3 structures in the DFT code, with a search for lower electronic states (67 atoms): 1,108 s on 16 vCPUs (Intel Xeon).", "RPBE single points on 3 structures in the DFT code, with a search for lower electronic states (67 atoms): 1,531 s on 16 vCPUs (Intel Xeon).", "r²SCAN+rVV10 force constants by finite differences in the DFT code, 4 runs (64 to 67 atoms): 1,788 to 5,146 s each on 16 vCPUs (AMD EPYC, Intel Xeon).", "r²SCAN+rVV10 force constants by finite differences in the DFT code (3 atoms): 277 s on 8 vCPUs (Intel Xeon).", "relaxations with a learned potential, and not DFT (67 atoms): 1 s on one shared H100.", "r²SCAN+rVV10 rough relaxation of a proposed saddle across its mode in the DFT code, with the learned potential PET-MAD choosing the steps, 3 runs (67 atoms): 790 to 1,001 s each on 16 vCPUs (AMD EPYC 9755)."]}